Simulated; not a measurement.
{"formula": "Y3Cu4Ge2Si2", "space_group": "Immm", "property": "electric field gradients and quadrupole couplings", "method": {"name": "r²SCAN", "program": "dft", "known_error": "In our tests on 74 crystals, 83 quadrupole couplings of various elements lay typically 10% from the measured ones, and within 25% four times in five, though small ones can be far off."}, "notes": ["The gradients are for atoms at rest. Vzz is the tensor's principal value of largest size. A coupling is the size of eQVzz/h, for the isotope's tabulated quadrupole moment Q (Stone, IAEA, INDC(NDS)-0833, 2021). A site's number counts its element's sites in the structure's order."], "caution": "Some of these results are doubtful; see the notes after them.", "structure": {"cell": {"a": 4.177, "b": 6.571, "c": 13.77}, "sites": [["Y", "2a", 0, 0, 0], ["Y", "4j", 0.5, 0, 0.3689], ["Cu", "8l", 0, 0.3119, 0.3376], ["Ge", "4i", 0, 0, 0.2165], ["Si", "4h", 0, 0.1825, 0.5]], "relaxed_in": "r²SCAN", "starting_structure": "a calculated one from the Open Quantum Materials Database"}, "values": {"sites": {"Y1": {"Vzz_1e21_V_per_m2": 3.43, "asymmetry": 0.56}, "Y2": {"Vzz_1e21_V_per_m2": 3.01, "asymmetry": 0.41}, "Cu": {"Vzz_1e21_V_per_m2": -2.13, "asymmetry": 0.46, "Vzz_axis": "at 38° to its shortest bond (to Si)", "isotope": "63Cu", "quadrupole_coupling_size_MHz": 11.4, "highest_NQR_line_MHz": 5.88}, "Ge": {"Vzz_1e21_V_per_m2": 7.51, "asymmetry": 0.65, "isotope": "73Ge", "quadrupole_coupling_size_MHz": 35.6, "highest_NQR_line_MHz": 5.72}, "Si": {"Vzz_1e21_V_per_m2": 1.94, "asymmetry": 0.29}}}, "ground_state": {"method": "r²SCAN", "program": "dft", "energy_above_hull_meV_per_atom": 27, "magnetic_order": "none"}, "notes_on_the_results": {"notes": ["By Löwdin's projections, Cu's d orbitals hold 9.71 electrons, and dxy + dx²−y² − (dxz + dyz)/2 − dz² is +0.02, with z along the axis of Vzz. These counts move charge from anions to cations, so they compare only between sites with like neighbours, and to about 0.03 electron. A positive imbalance makes Vzz more positive, but uneven p orbitals, which aren't counted, often outweigh it.", "At Y1, Y2, Ge and Si, a coarser mesh of k-points may change the gradient by up to a quarter, or by 0.04 × 10²¹ V/m² where it is small."]}, "run_times": {"this_property": ["r²SCAN single point with electric field gradients (11 atoms, 1,024 k-points): 17 s on 16 vCPUs (AMD EPYC).", "r²SCAN single point with electric field gradients (11 atoms, 480 k-points): 24 s on 4 vCPUs (AMD EPYC).", "r²SCAN single point (11 atoms, 480 k-points): 36 s on 4 vCPUs (AMD EPYC).", "Together these used 8.5 vCPU-minutes."]}}